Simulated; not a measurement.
{"formula": "La2Ir", "space_group": "P4_2/mnm", "property": "relaxed structure and formation energy", "method": {"name": "r²SCAN", "program": "our DFT code", "known_error": "On alloys and other crystals with few anions or none in our tests, it missed measured formation enthalpies by 0.05 eV per atom and volumes by 1.5% on average. Its competing phases and elements may have used any of our builds. Put on one zero, their energies agreed within 0.13 meV per atom in nine of ten, but about one magnetic run in fifty ended in another state."}, "notes": ["A learned potential took the relaxation's first steps, and DFT finished it. No distortion of lower symmetry was looked for, except any that an order of spins or orbitals brings, so the crystal may be unstable against one.", "The values with spin–orbit coupling rest on a further run, with no atom moved. All the others leave it out. In our tests on six compounds, our DFT code and VASP differed by 0.01 eV per atom on average in the coupling's effect on the formation energy.", "The hull is built from a list of measured and predicted phases of these elements, in the same method. Most of those were relaxed by a learned potential and then loosely by DFT, which in a few left the potential's cell as it was.", "In our tests the cohesive energies of 22 transition metals missed by 0.4 eV per atom on average, and a compound carries its elements' errors in proportion.", "The states at the Fermi level are averaged over about 0.1 eV.", "The formation energy is relative to double hcp La and fcc Ir."], "structure": {"cell": {"a": 6.85, "c": 4.32}, "sites": [["La", "4f", 0.3068, 0.3068, 0], ["Ir", "2a", 0, 0, 0]], "relaxed_in": "r²SCAN", "before_relaxation": {"source": "a calculated one from the Alexandria database", "space_group": "Pnnm", "cell": {"a": 6.759, "b": 6.874, "c": 4.325}, "sites": [["La", "4g", 0.278, 0.3307, 0], ["Ir", "2a", 0, 0, 0]]}}, "values": {"formation_energy_eV_per_atom": -0.678, "energy_above_hull_meV_per_atom": 6, "cohesive_energy_eV_per_atom": 5.67, "band_gap_eV": 0.0, "states_at_fermi_level_per_eV_per_atom": 0.76, "unenhanced_sommerfeld_coefficient_mJ_per_K2_per_mol_of_atoms": 1.8, "density_g_per_cm3": 7.7, "volume_Å3_per_atom": 33.78, "magnetic_order": "none", "formation_energy_with_spin_orbit_eV_per_atom": -0.652, "band_gap_with_spin_orbit_eV": 0.0, "states_at_fermi_level_with_spin_orbit_per_eV_per_atom": 0.8, "dimensions_of_bonding": 3, "is_polar": false, "nearest_neighbours_Å": {"La–Ir": 2.86}, "neighbours": {"La": "3 Ir (2 at 2.86 and 1 at 2.97 Å) and 1 La at 3.74 Å", "Ir": "6 La (4 at 2.86 and 2 at 2.97 Å) [octahedron, angles 82 to 98°]"}, "lowest_mixture_of_other_formulas": [{"formula": "La7Ir3", "space_group": "P6_3mc", "share_of_atoms": 0.556, "formation_energy_eV_per_atom": -0.635, "structure_is_from": "the Materials Project"}, {"formula": "La5Ir3", "space_group": "P4/ncc", "share_of_atoms": 0.444, "formation_energy_eV_per_atom": -0.729, "structure_is_from": "the Materials Project"}], "energy_above_that_mixture_meV_per_atom": -1}, "notes_on_the_results": {"notes": ["The crystal's relaxation began in space group Pnnm with 6 atoms in the primitive cell, and ended within 0.03 Å of the higher symmetry of space group P4_2/mnm.", "The crystal lies 6 meV per atom above another structure of this formula, one from Alexandria in space group Pnma. That structure has a formation energy of −0.685 eV per atom and 33.8 Å³ per atom, and is listed with 12 atoms in its primitive cell. On its own mesh of k-points, that structure's gap is zero in r²SCAN.", "No lower state came from starting with parallel or opposed spins."]}, "run_times": {"relaxation_and_ground_state": ["The learned potential PET-MAD, first guess at the structure, which DFT may not use (6 atoms): 13 s on 4 vCPUs (AMD EPYC).", "Our DFT code, r²SCAN single point, 15 runs (6 atoms): from 10 s (160 k-points, light settings) to 36 s (160 k-points, spin-polarised, light settings) on 4 vCPUs (AMD EPYC), summing to 5.7 min.", "Our DFT code, r²SCAN single point, 3 runs (12 atoms, spin-polarised, light settings): from 15 s to 25 s (both of those: 105 k-points) on 16 vCPUs (AMD EPYC), summing to 56 s.", "Our DFT code, r²SCAN relaxation, 2 runs (6 atoms): 25 s (192 k-points, 9 steps) and 39 s (180 k-points, 6 steps) on 4 vCPUs (AMD EPYC).", "Our DFT code, r²SCAN relaxation (6 atoms, 400 k-points, 9 steps): 25 s on 16 vCPUs (AMD EPYC).", "Our DFT code, r²SCAN single point with band energies (6 atoms, 224 k-points, bands at 206 k-points): 8 s on 16 vCPUs (AMD EPYC).", "Our DFT code, r²SCAN single point with density of states (6 atoms, 108 k-points, 864-point k-mesh for the density of states): 20 s on 4 vCPUs (AMD EPYC).", "Our DFT code, r²SCAN+SOC single point with density of states (6 atoms, 108 k-points, 864-point k-mesh for the density of states): 44 s on 16 vCPUs (AMD EPYC).", "Together these used 65 vCPU-minutes."]}}